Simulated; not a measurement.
{"formula": "NaBaCe2(CO3)4F", "space_group": "P6_3/mmc", "property": "refractive index and optical absorption", "method": {"name": "r²SCAN+U by independent particles, moved to HSE06's gap, without excitons, local fields, phonons or spin–orbit coupling", "program": "dft", "known_error": "We have no test on magnets, and in our tests on 54 other crystals with direct gaps over 1.2 eV, it missed the refractive index measured below the gap by 3% on average."}, "notes": ["Spin–orbit coupling, which is left out, splits a partly filled f shell, and may change the gap and this spectrum markedly.", "The onsets share the error of HSE06's gap. We have no test on such magnets, and in our tests on 44 magnetic insulators of 3d metals HSE06 missed the measured gap by 0.7 eV on average.", "The remaining notes are on the crystal's structure and ground state.", "In our tests on UO₂, CeO₂ and CeF₃, the gap in r²SCAN+U was about 1 to 3 eV too narrow (against the measured gaps in Chen and Kaltsoyannis, J. Phys. Chem. C 126, 11426, 2022; Lukens et al., Chemical Science, 2023; and Itoh et al., Journal of Luminescence, 2009).", "r²SCAN+U can choose the wrong magnetic order, or give one to a crystal that really has none."], "caution": "The crystal's structure or ground state is in some doubt; see the notes after the results.", "structure": {"cell": {"a": 5.099, "c": 22.933}, "sites": [["Na", "2c", "1/3", "2/3", 0.25], ["Ba", "2a", 0, 0, 0], ["Ce", "4f", "1/3", "2/3", 0.6465], ["C", "4e", 0, 0, 0.1775], ["C", "4f", "1/3", "2/3", 0.0665], ["O", "12k", 0.1452, 0.2904, 0.1763], ["O", "12k", 0.4788, 0.9576, 0.0652], ["F", "2d", "1/3", "2/3", 0.75]], "relaxed_in": "r²SCAN+U (U = 1 eV on Ce)", "starting_structure": "a calculated one from the Materials Project"}, "values": {"refractive_index_at_long_wavelengths": 1.66, "electronic_permittivity": 2.77, "refractive_index_at_589_nm": 1.68, "refractive_index_at_589_nm_by_polarisation": {"across c": 1.73, "along c": 1.57}, "birefringence_at_long_wavelengths": 0.147, "birefringence_at_589_nm": 0.152, "abbe_number": 76, "onset_of_direct_absorption_at_1_per_μm_eV": 6.43, "onset_above_band_gap_eV": 1.89, "onset_of_direct_absorption_at_10_per_μm_eV": 7.87, "direct_absorption_at_589_nm_per_μm": 0, "efficiency_of_an_ideal_solar_cell_0.5_μm_thick_by_direct_absorption_percent": 0.0}, "ground_state": {"method": "r²SCAN+U", "program": "dft", "energy_above_hull_meV_per_atom": 0, "magnetic_order": "ferromagnetic", "kind_of_order_is_decided_in_this_method": false}, "notes_on_the_results": {"notes": ["Every transition is moved up by 2.70 eV, which makes the least direct gap 4.64 eV, as in HSE06. The band gap in HSE06 is 4.54 eV, and without phonons nothing is absorbed between the two.", "The transition across r²SCAN+U's least direct gap, at Γ, is forbidden or nearly so: its Kane energy 2|p|²/m is under 0.01 eV. The first transition at that point whose mean Kane energy is 1 eV or more lies 2.72 eV higher.", "Direct absorption that is under 1 per μm, but can still matter in a thick piece, begins at the least direct gap of 4.64 eV.", "The polarisations' onsets lie close together: their spread, from where one reaches 1 per μm to where all do, is 0.05 eV.", "Up to 12 eV, the mean ε₂, smoothed, has peaks of 0.95 at 8.8 eV and 5.6 at 10.6 eV.", "The shift exceeds the gap that it corrects, so the strength of the absorption near the edge is uncertain. Where that absorption is strong, the index is uncertain too, even at long wavelengths. In a magnet one shift for all transitions is crude, and those within an ion's own shell, which colour many such crystals, are missing. Local fields, which are strong in a molecule or a molecular ion, would lower the index most along its bonds, and can halve the birefringence, though they hardly changed a carbonate's. r²SCAN+U misplaces the f levels of Ce, so the transitions from or to them are unreliable.", "The remaining notes are on the crystal's structure and ground state.", "The magnetic order is undecided, since the lowest states are too close to rank with confidence."]}, "run_times": {"this_property": ["HSE06 single point with band energies (42 atoms, 16 k-points, bands at 4 k-points, spin-polarised): 8.0 min on 16 vCPUs (AMD EPYC).", "r²SCAN+U single point with independent-particle optics, 2 runs (42 atoms, 128 k-points, spin-polarised): 89 s (1 k-point for the optics, 116 empty bands) and 37 min (174 empty bands) on 16 vCPUs (AMD EPYC).", "Together these used 12 vCPU-hours."]}}